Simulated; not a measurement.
{"formula": "TlFeMo2O8", "space_group": "P-3m1", "property": "band gap", "method": {"name": "HSE06, without phonons or spin–orbit coupling, but for the values that name the coupling", "program": "dft", "known_error": "In our tests on 44 magnetic insulators of 3d metals, HSE06 missed the measured gap, mostly an edge of absorption, by 0.7 eV on average, and was usually too wide."}, "notes": ["Whether the gap is direct is judged in the zone of the magnetic cell, which is twice as large as the crystal's primitive cell and folds its bands.", "Excitations within a partly filled d shell can absorb light far below this gap.", "That is with the moments along c, and is only an estimate, since a magnet's band edges may be other states in the two methods.", "The remaining notes are on the crystal's structure and ground state.", "r²SCAN+U can choose the wrong magnetic order, or give one to a crystal that really has none."], "caution": "The crystal's structure or ground state is in some doubt; see the notes after the results.", "structure": {"cell": {"a": 5.708, "c": 7.345}, "sites": [["Tl", "1a", 0, 0, 0], ["Fe", "1b", 0, 0, 0.5], ["Mo", "2d", "1/3", "2/3", 0.2627], ["O", "2d", "1/3", "2/3", 0.0281], ["O", "6i", 0.1623, 0.8377, 0.3387]], "relaxed_in": "r²SCAN+U (U = 2.5 eV on Fe and 2.7 eV on Mo)", "starting_structure": "a calculated one from the Open Quantum Materials Database"}, "values": {"band_gap_eV": 3.57, "gap_type": "indirect", "least_direct_gap_eV": 3.61, "band_gap_with_spin_orbit_eV": 3.55, "sizes_of_the_largest_moments_within_atomic_spheres_μB": {"Fe": 4.08}}, "ground_state": {"method": "r²SCAN+U", "program": "dft", "energy_above_hull_meV_per_atom": 8, "band_gap_eV": 2.83, "band_gap_with_spin_orbit_eV": 2.82, "magnetic_order": "antiferromagnetic", "kind_of_order_is_decided_in_this_method": false}, "notes_on_the_results": {"notes": ["The gap with spin–orbit coupling is HSE06's, less the 0.02 eV that the coupling takes from the gap in r²SCAN+U on this structure.", "The remaining notes are on the crystal's structure and ground state.", "The crystal lies 8 meV per atom above another structure of this formula, one from the Materials Project in space group Pnma.", "The magnetic order is undecided, since the lowest states are too close to rank with confidence.", "The gap depends on the order: in r²SCAN+U and on the same k-points, another state, with a net moment of 5.0 μB per formula unit, has a gap that is 0.23 eV narrower."]}, "run_times": {"this_property": ["HSE06 single point with band energies (24 atoms, 30 k-points, bands at 7 k-points, spin-polarised): 2.6 min on 16 vCPUs (Intel Xeon)."]}}